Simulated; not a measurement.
{"title": "On bare monoclinic ZrO₂(-111), BF₃ converts the oxide: one Zr atom leaves with F ligands, and the rest of the reagent stays", "sort": "conversion", "process": "A model of a step in thermal atomic layer etching. Materials and reagents are varied systematically, so this pair needn't be a known or workable etch.", "surface": "bare monoclinic ZrO₂(-111). The reacting atom is one of the top Zr atoms, chosen for its low coordination. It starts with 6 O as neighbours.", "notation": "Each energy is that of its equation's right side less the left, so it's negative where energy is released. What isn't in square brackets is a gas.", "series": [{"series": "On oxides, BF₃ converts the oxide: a metal atom leaves with F ligands, and the rest of the reagent stays", "what_changes": "the surface", "here": "bare monoclinic ZrO₂(-111)"}, {"series": "On bare monoclinic ZrO₂(-111), a reagent converts the oxide: one Zr atom leaves with F ligands, and the rest of the reagent stays", "what_changes": "the reagent", "here": "BF₃"}], "method": {"slab": "The slab was cut from the bulk crystal, with 3 trilayers, of which the lowest is held. Its back is bare and relaxed. For this record DFT relaxed all but the 36 held atoms of the slab's 108 (Zr₃₆O₇₂), in a periodic cell of 11.97 by 12.18 Å at 114° (1.33 nm²) that is 27.5 Å high.", "dft": "Plane-wave PAW DFT in our DFT code, with a cutoff of 570 eV (around which the plane waves fade out), the Γ point alone, Gaussian smearing of 0.02 eV and a dipole correction. Each gas is one molecule in a box, at the same cutoff. Structures were converged on r²SCAN+rVV10's own forces, to 0.03 eV/Å unless a doubt says otherwise, by our optimiser, in which a learned potential only chooses the next point. Each energy is then a single point with a search for lower electronic states, magnetic ones included. The values in HSE06-D3(BJ), rev-vdW-DF2, RPBE and ωB97M-V are such single points on r²SCAN+rVV10's structures, and not those methods' own minima or saddles. RPBE has no dispersion term, so can put a state that dispersion binds, as it does a large adsorbed molecule, far too high.", "search": "Each changed surface was searched with the potential PET-MAD-S 1.6, learned from r²SCAN without spin, with D3(BJ) added, in 672 relaxations from random starts, short hot dynamics, ligands placed anew and hops of anions. Only forms in which every ligand is whole and bonded to some metal atom or the new centre, and no other metal atom has moved by over 1.6 Å, were counted. Those counts include a deeper search, from new starts and with more moves of anions, for the surface with 2 B in place of its Zr atom, and 2 F adsorbed. Molecules' shapes and spins were searched with the learned potential OrbMol-v2. DFT relaxed the lowest one or few of each, and its own lowest is given. A lower form may exist."}, "known_errors": ["This sort of step hasn't been checked against measurements on surfaces.", "A search with twice the effort and another seed led DFT to a form of one of the changed surfaces over 0.1 eV lower in 11 of 46 repeated cases (by up to 1.33 eV). Those repeats were made without any deeper search. On halides, slabs with 1.5 to 2.1 times the atoms changed 12 cases' energies by 0.076 eV on average (2.1% of their mean size), and by at most 0.22. VASP, on the same structures and where it found the same total moments, changed 26 cases' energies by 0.035 eV on average (1.3% of their mean size), and by at most 0.18. A finer k-mesh changed 24 cases' energies by 0.007 eV on average (0.2% of their mean size), and by at most 0.08.", "With two or more ligands on the atom, one search alone can miss a far lower form. ", "Molecules and crystals passed our check of the changes between like cases, against measured or tabulated enthalpies, which include the vibrations that these energies lack. r²SCAN+rVV10's mean errors, with their shares of the enthalpies' mean size, were 0.17 eV (5%) for 19 sublimations of halides, 0.10 eV (9%) for 13 gaseous dimers and adducts, 0.31 eV (33%) for 9 gas reactions that each exchange two to four F for Cl (half of it from InF₃ alone) and 0.33 eV (35%) for 4 reactions that form gaseous acetylacetonates. In the first two groups its values mostly lie above the enthalpies. On r²SCAN+rVV10's structures the four shares were 4, 8, 50 and 52% in HSE06-D3(BJ); 11, 10, 39 and 46% in rev-vdW-DF2; 43, 42, 41 and 53% in RPBE; 4, 5, 35 and 24% in ωB97M-V.", "Energies are electronic ones, extrapolated to no smearing, with no zero-point, thermal or entropy terms and no spin–orbit coupling. They hold for this slab and coverage, and the slab's size wasn't varied for this case.", "These are differences between minima. No barrier was calculated, nor any decomposition of the ligands, and each gas is the one written molecule, though some would condense or form larger ones.", "A conversion counts from the free reagent and the bare surface, so it includes the binding of all that stays. The merely adsorbed reagent may lie far lower, so a negative value doesn't show that the oxide is etched."], "values": [{"quantity": "energy of the conversion", "definition": "[the starting surface] + 2 BF₃ → [the surface with 2 B in place of its Zr atom, and 2 F adsorbed] + ZrF₄", "eV": {"r²SCAN+rVV10": -2.14, "HSE06-D3(BJ)": -1.74, "rev-vdW-DF2": -2.03, "RPBE": -1.45, "ωB97M-V": -2.2}, "agreement": "The 4 methods with dispersion agree on the sign, and span 0.46 eV, or 21% of r²SCAN+rVV10's value. RPBE, without dispersion, has the same sign as r²SCAN+rVV10."}], "notes": ["In the converted surface, 1 of the surface's own O has changed site. That state's energy includes this, on which the methods can differ much."], "states": {"about": "All of these are r²SCAN+rVV10's, unless a key names another method. An atom's number is its place in the cell, and a bonded neighbour is any atom within about 1.3 times the sum of the covalent radii. A slab's gap and edges are those of the whole thin slab at its k-points, surface states and underside included, so they aren't the material's own. Where a molecule has no bound empty level, its LUMO is a state of its box. The dipole is the whole cell's, and is positive where its positive end is on top. Numbers differ from state to state. Positions are those of the reacting atom, its ligands and their bonded neighbours, or of the atoms around a vacancy, with the vacuum along +z.", "each": [{"state": "the starting surface", "formula": "Zr₃₆O₇₂", "bonded_neighbours_Å": {"Zr99": "O106 1.98, O75 2.00, O96 2.13, O78 2.26, O105 2.27, O102 2.28"}, "bonds_that_tie_it_to_the_surface_Å": {"Zr99": [1.98, 2.0, 2.13, 2.26, 2.27, 2.28]}, "bader_charges_e": {"Zr99": 2.65}, "gap_eV": {"r²SCAN+rVV10": 4.17, "HSE06-D3(BJ)": 5.26}, "band_edges_from_the_vacuum_eV": {"r²SCAN+rVV10": {"highest_filled": -6.88, "lowest_empty": -2.71}, "HSE06-D3(BJ)": {"highest_filled": -7.57, "lowest_empty": -2.31}}, "dipole_e_Å": 0.0, "positions_Å": "O75 -0.26 2.79 12.31; O78 -3.07 3.64 12.66; O96 0.11 5.24 13.88; Zr99 -1.19 3.55 13.91; O102 -2.42 1.66 14.27; O105 -2.34 5.45 14.36; O106 0.34 2.67 14.81"}, {"state": "BF₃", "formula": "BF₃", "bonded_neighbours_Å": {"B1": "F3 1.31, F2 1.31, F4 1.31"}, "bader_charges_e": {"B1": 2.51, "F4": -0.84}}, {"state": "the surface with 2 B in place of its Zr atom, and 2 F adsorbed", "formula": "Zr₃₅B₂O₇₂F₂", "other_starts_relaxed_by_dft_lie_higher_by_eV": [0.03, 0.18, 0.29, 0.38], "bonded_neighbours_Å": {"B108": "O75 1.46, O101 1.47, O105 1.49, O78 1.53", "B109": "O75 1.33, O104 1.39, O96 1.39, Zr93 2.60"}, "bonds_that_tie_it_to_the_surface_Å": {"B108": [1.46, 1.47, 1.49, 1.53], "B109": [1.33, 1.39, 1.39]}, "ligands'_bonds_to_metal_atoms_Å": ["F: F110–Zr84 2.35, F110–Zr89 2.08", "F: F111–Zr83 2.52, F111–Zr88 2.06"], "bader_charges_e": {"B108": 2.44, "B109": 2.43, "F110": -0.76, "F111": -0.77, "sum over the ligands": -1.54}, "gap_eV": {"r²SCAN+rVV10": 4.12, "HSE06-D3(BJ)": 5.21}, "band_edges_from_the_vacuum_eV": {"r²SCAN+rVV10": {"highest_filled": -7.08, "lowest_empty": -2.95}, "HSE06-D3(BJ)": {"highest_filled": -7.78, "lowest_empty": -2.57}}, "dipole_e_Å": -0.14, "positions_Å": "O75 -0.87 3.58 14.33; O78 -2.70 3.49 12.60; Zr83 2.19 9.29 13.42; Zr84 -4.16 5.51 13.47; Zr88 2.14 5.94 13.44; Zr89 -4.26 2.18 13.44; Zr93 -1.04 7.37 13.51; O96 0.19 5.72 14.34; O101 -2.19 1.62 13.93; O104 -2.10 5.68 14.32; O105 -0.44 2.40 12.38; B108 -1.54 2.78 13.31; B109 -0.95 4.91 14.38; F110 -3.95 3.65 14.89; F111 2.43 7.30 14.96"}, {"state": "ZrF₄", "formula": "ZrF₄", "bonded_neighbours_Å": {"Zr1": "F5 1.90, F3 1.90, F2 1.90, F4 1.90"}, "bader_charges_e": {"Zr1": 2.75, "F2": -0.69, "F3": -0.69, "F4": -0.69, "F5": -0.69}, "homo_lumo_gap_eV": {"r²SCAN+rVV10": 8.62, "HSE06-D3(BJ)": 10.13}, "positions_Å": "Zr1 8.29 8.17 8.05; F2 6.61 7.51 8.66; F3 9.40 6.71 7.57; F4 8.02 9.29 6.55; F5 9.12 9.16 9.45"}]}, "run_times": ["r²SCAN+rVV10 relaxation in our DFT code, with the learned potential PET-MAD choosing the steps, 6 runs (108 to 111 atoms): 32 to 146 s each on 16 vCPUs (AMD EPYC, Intel Xeon).", "r²SCAN+rVV10 single point in our DFT code, with a search for lower electronic states, 6 runs (108 to 111 atoms): 66 to 315 s each on 16 vCPUs (AMD EPYC, Intel Xeon).", "search for low forms with the learned potential PET-MAD and D3(BJ), 3 runs (111 atoms): 2,020 to 3,523 s each on 16 vCPUs (AMD EPYC, Intel Xeon).", "search for low forms with the learned potential PET-MAD and D3(BJ), 2 runs (108 to 111 atoms): 1,792 to 2,085 s each on 32 vCPUs (AMD EPYC, Intel Xeon).", "rev-vdW-DF2 single point in our DFT code, with a search for lower electronic states, 2 runs (108 to 111 atoms): 32 to 101 s each on 16 vCPUs (AMD EPYC, Intel Xeon 6975P-C).", "RPBE single point in our DFT code, with a search for lower electronic states, 2 runs (108 to 111 atoms): 24 to 67 s each on 16 vCPUs (AMD EPYC, Intel Xeon).", "HSE06-D3(BJ) single point in our DFT code, with a search for lower electronic states (108 atoms): 20 s on one H200.", "ωB97M-V single point in our DFT code, with a search for lower electronic states (108 atoms): 36 s on one H200.", "search for a molecule's low forms with the learned potential OrbMol-v2, 2 runs (4 to 5 atoms): 13 to 14 s each on 8 vCPUs (AMD EPYC, Intel Xeon).", "r²SCAN+rVV10 relaxation of a molecule in our DFT code, with the learned potential OrbMol-v2 choosing the steps, 2 runs (4 to 5 atoms): 15 to 17 s each on 16 vCPUs (AMD EPYC).", "r²SCAN+rVV10 single point of a molecule in our DFT code, with a search for lower electronic states, 2 runs (4 to 5 atoms): 28 to 44 s each on 8 vCPUs (AMD EPYC).", "rev-vdW-DF2 single point of a molecule in our DFT code, with a search for lower electronic states, 2 runs (4 to 5 atoms): 20 s each on 8 vCPUs (AMD EPYC).", "RPBE single point of a molecule in our DFT code, with a search for lower electronic states, 2 runs (4 to 5 atoms): 10 to 12 s each on 8 vCPUs (AMD EPYC).", "HSE06-D3(BJ) single point of a molecule in our DFT code, with a search for lower electronic states (4 atoms): 23 s on 8 vCPUs (AMD EPYC).", "ωB97M-V single point of a molecule in our DFT code, with a search for lower electronic states (4 atoms): 79 s on 8 vCPUs (AMD EPYC).", "HSE06-D3(BJ) single point in our DFT code, with a search for lower electronic states (111 atoms): 1,048 s on 16 vCPUs (Intel Xeon).", "ωB97M-V single point in our DFT code, with a search for lower electronic states (111 atoms): 1,371 s on 16 vCPUs (AMD EPYC).", "HSE06-D3(BJ) single point of a molecule in our DFT code, with a search for lower electronic states (5 atoms): 12 s on one H200.", "ωB97M-V single point of a molecule in our DFT code, with a search for lower electronic states (5 atoms): 14 s on one H200."]}